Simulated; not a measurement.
{"formula": "Ba2HoCu3O7", "space_group": "Pmmm", "property": "relaxed structure and formation energy", "method": {"name": "r²SCAN", "program": "our DFT code", "known_error": "On compounds of trivalent lanthanides with 4f in the core in our tests, it missed measured volumes by 1.5% and five formation enthalpies by 0.1 eV per atom on average. Its competing phases and elements may have used any of our builds. Put on one zero, their energies agreed within 0.13 meV per atom in nine of ten, but about one magnetic run in fifty ended in another state."}, "notes": ["A learned potential took the relaxation's first steps, and DFT finished it. No distortion of lower symmetry was looked for, except any that an order of spins or orbitals brings, so the crystal may be unstable against one.", "The hull is built from a list of measured and predicted phases of these elements, in the same method. Most of those were relaxed by a learned potential and then loosely by DFT, which in a few left the potential's cell as it was.", "The states at the Fermi level are averaged over about 0.1 eV.", "A label such as Cu1 counts that element's sites, in the structure's order.", "The formation energy is relative to bcc Ba, hcp Ho (taken without spin, though weak 5d moments would lower that metal by about 20 meV per atom in r²SCAN with 4f frozen), fcc Cu and O₂ molecules.", "Our list of phases has no other structure of this formula, so none was compared.", "Ho is calculated as trivalent, with its 4f electrons held in the core, so their moment and levels are left out. Its PAW file is pslibrary's, regenerated with an added f projector that was set by agreement with VASP.", "Holding 4f in the core leaves false steps in formation energy from one lanthanide to the next. In our tests against measurement, and relative to La₂O₃, the sesquioxides in plain r²SCAN are bound too weakly by 0.4 eV for each Pr, 0.25 for Nd and 0.1 for Sm, and too strongly by up to 0.1 for Tb to Er and 0.2 for Tm. Gd's and Lu's, with 4f in the valence, are 0.15 and 0.2 too weak on that scale. The steps are smaller in alloys. The energy above the hull mostly cancels these steps. A frozen 4f shell overstates the lanthanides' contraction.", "Without a U, r²SCAN can turn an insulating oxide or halide with moments into a metal.", "r²SCAN can give a metal moments that are too large, or that the real one lacks, and can choose the wrong order."], "structure": {"cell": {"a": 3.811, "b": 3.863, "c": 11.622}, "sites": [["Ba", "2q", 0, 0, 0.3174], ["Ho", "1a", 0, 0, 0], ["Cu", "1h", 0.5, 0.5, 0.5], ["Cu", "2t", 0.5, 0.5, 0.1442], ["O", "1d", 0.5, 0, 0.5], ["O", "2r", 0, 0.5, 0.1207], ["O", "2s", 0.5, 0, 0.1211], ["O", "2t", 0.5, 0.5, 0.3408]], "relaxed_in": "r²SCAN", "before_relaxation": {"source": "a calculated one from the Materials Project", "space_group": "Pmmm", "cell": {"a": 3.837, "b": 3.919, "c": 11.791}, "sites": [["Ba", "2q", 0, 0, 0.3187], ["Ho", "1a", 0, 0, 0], ["Cu", "1h", 0.5, 0.5, 0.5], ["Cu", "2t", 0.5, 0.5, 0.1454], ["O", "1d", 0.5, 0, 0.5], ["O", "2r", 0, 0.5, 0.1192], ["O", "2s", 0.5, 0, 0.1204], ["O", "2t", 0.5, 0.5, 0.3403]]}}, "values": {"formation_energy_eV_per_atom": -2.071, "energy_above_hull_meV_per_atom": 11, "band_gap_eV": 0.0, "states_at_fermi_level_per_eV_per_atom": 0.19, "unenhanced_sommerfeld_coefficient_mJ_per_K2_per_mol_of_atoms": 0.46, "density_g_per_cm3": 7.2, "volume_Å3_per_atom": 13.16, "magnetic_order_without_4f_moments": "antiferromagnetic", "kind_of_order_is_decided_in_this_method": true, "net_moment_without_4f_moments_μB_per_formula_unit": 0.0, "dimensions_of_bonding": 3, "is_polar": false, "nearest_neighbours_Å": {"Cu–O": 1.85, "Ho–O": 2.37, "Ba–O": 2.73}, "neighbours": {"Ba": "10 O at 2.73 to 2.99 Å", "Ho": "8 O (4 at 2.37 and 4 at 2.39 Å) [HoO₈ cube]", "Cu1": "4 O (2 at 1.85 and 2 at 1.93 Å) [CuO₄ square]", "Cu2": "5 O (2 at 1.93, 2 at 1.95 and 1 at 2.28 Å) [CuO₅ square pyramid]", "O1": "2 Cu at 1.93 Å (180° apart) and 4 Ba at 2.85 Å", "O2 and O3": "2 Cu at 1.93 to 1.95 Å (164° apart), 2 Ho at 2.37 to 2.39 Å and 2 Ba at 2.97 to 2.99 Å", "O4": "2 Cu at 1.85 and 2.28 Å (180° apart) and 4 Ba at 2.73 Å"}, "shortest_distances_of_other_pairs_Å": {"Ho–Cu": 3.19, "Cu–Cu": 3.35, "Ba–Cu": 3.38, "Ba–Ho": 3.69, "Ba–Ba": 3.81, "Ho–Ho": 3.81}, "lowest_mixture_of_other_formulas": [{"formula": "Ba2HoCu4O8", "space_group": "Cmmm", "share_of_atoms": 0.513, "formation_energy_eV_per_atom": -1.911, "structure_is_from": "the Materials Project"}, {"formula": "Ba2Cu3O6", "space_group": "P2/m", "share_of_atoms": 0.188, "formation_energy_eV_per_atom": -1.609, "structure_is_from": "Alexandria"}, {"formula": "BaHo2CuO5", "space_group": "Pnma", "share_of_atoms": 0.154, "formation_energy_eV_per_atom": -3.037, "structure_is_from": "the Materials Project"}, {"formula": "Ba4HoCu3O9", "space_group": "Pm-3n", "share_of_atoms": 0.145, "formation_energy_eV_per_atom": -2.287, "structure_is_from": "the Materials Project"}], "energy_above_that_mixture_meV_per_atom": 11}, "measured": ["Measured: density 7.09 g/cm³."], "notes_on_the_results": {"notes": ["Through its 10 O, Ba shares faces with 4 Ba, 1 Ho and 4 Cu, edges with 1 Ba and 4 Cu, and corners with 6 Ba and 4 Ho. Through its 8 O, Ho shares faces with 2 Ba, edges with 4 Ho and 8 Cu, and corners with 8 Ba. Through its 4 O, Cu1 shares edges with 8 Ba, and corners with 4 Cu (Cu–O–Cu 180°). Through its 5 O, Cu2 shares faces with 4 Ba, edges with 4 Ho, and corners with 5 Cu (Cu–O–Cu 164 to 180°).", "The relaxed crystal is itself among the listed phases, one from the Materials Project, and the Materials Project or the COD lists a sample in its space group."]}, "run_times": {"relaxation_and_ground_state": ["Our DFT code, r²SCAN single point, 14 runs: from 12 s (13 atoms, 50 k-points, spin-polarised) to 2.4 min (26 atoms, 72 k-points, spin-polarised, light settings) on 4 vCPUs, summing to 15 min.", "Our DFT code, r²SCAN single point (13 atoms, 144 k-points, spin-polarised, light settings): 4 s on one H100 GPU.", "Our DFT code, r²SCAN single point, 3 runs (spin-polarised): from 28 s (13 atoms, 486 k-points) to 1.8 min (26 atoms, 243 k-points) on 16 vCPUs, summing to 2.8 min.", "Our DFT code, r²SCAN relaxation, 3 runs (13 atoms, 5 steps): from 14 s to 22 s (both of those: 240 k-points, spin-polarised) on 16 vCPUs (AMD EPYC), summing to 56 s.", "Our DFT code, r²SCAN relaxation, 2 runs: 4 s (13 atoms, 486 k-points, 5 steps) and 5 s (26 atoms, 135 k-points, spin-polarised, 6 steps) on one H100 GPU.", "Our DFT code, r²SCAN single point with band energies (26 atoms, 243 k-points, bands at 110 k-points, spin-polarised): 5 s on one H100 GPU.", "Together these used 2.0 vCPU-hours and 18 s of an H100."]}}